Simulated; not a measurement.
{"formula": "Fr2NaAsBr6", "space_group": "Fm-3m", "property": "spin–orbit splittings at the band edges", "method": {"name": "r²SCAN with spin–orbit coupling", "program": "dft", "known_error": "In our tests on 11 semiconductors with no atom heavier than tellurium, r²SCAN's split-off energies were typically 5% under the measured ones (in Carrier and Wei, arXiv:cond-mat/0403409), while its gaps are usually too narrow, and its spin splittings have had only one test against measurement (Sakano et al., arXiv:1205.3005)."}, "notes": ["The bands, and so the gap, were made self-consistent with spin–orbit coupling, with no atom moved.", "The crystal has an inversion, which with time reversal keeps every level twofold, so no band's spins are split.", "The remaining notes are on the crystal's structure and ground state.", "Nearly all the compounds of Fr from which the hull is built are copies of like elements' compounds, so a missing competing phase is likelier than usual.", "The gap of a halide in r²SCAN+rVV10 is typically 25 to 35% too narrow, by our tests."], "values": {"r²SCAN_gap_without_the_coupling_eV": 2.73, "r²SCAN_gap_with_the_coupling_eV": 2.68, "valence_top_at": "W", "conduction_bottom_at": "L", "valence_spin_splitting_meV": 0, "valence_spin_splitting_coefficient_α_eV_Å": 0, "conduction_spin_splitting_meV": 0, "conduction_spin_splitting_coefficient_α_eV_Å": 0}, "structure": {"cell": {"a": 11.053}, "sites": [["Fr", "8c", 0.25, 0.25, 0.25], ["Na", "4a", 0, 0, 0], ["As", "4b", 0.5, 0.5, 0.5], ["Br", "24e", 0.2605, 0, 0]], "relaxed_in": "r²SCAN+rVV10", "starting_structure": "a guess, made by putting other elements into another crystal's structure, with its cell estimated from like compounds, by learned potentials and a fit to DFT's volumes"}, "ground_state": {"method": "r²SCAN+rVV10", "program": "dft", "energy_above_hull_meV_per_atom": 20, "magnetic_order": "none"}, "notes_on_the_results": {"notes": ["Without the coupling, neither edge is a threefold level that lies clear of the other bands, so no split-off energy is given."]}, "run_times": {"this_property": ["r²SCAN single point, 2 runs (10 atoms): 8 s (3×3×3 k-mesh) and 11 s (5×5×5 k-mesh) on 4 vCPUs (Intel Xeon).", "r²SCAN single point with band energies, 2 runs (10 atoms, 3×3×3 k-mesh): 17 s (bands at 13 k-points) and 18 s (bands at 22 k-points) on 4 vCPUs (Intel Xeon).", "r²SCAN+SOC single point with band energies (10 atoms, 3×3×3 k-mesh, with a search for the band edges over many further k-points): 1.9 min on 16 vCPUs (Intel Xeon).", "Together these used 33 vCPU-minutes."]}}